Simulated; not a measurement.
{"film": "Ru", "face": "Ru(10-11)", "precursor": "Ru(PhEt)(chd)", "co_reactants": ["H2O"], "abbreviations": {"PhEt": "ethylbenzene, C8H10", "chd": "1,3-cyclohexadiene, C6H8", "C6H6": "benzene, C6H6"}, "about": "A calculated cycle of thermal atomic layer deposition (ALD), in growth on one face of the film itself, so it says nothing of nucleation on another material. Its values are calculated, and use a measurement only where they say so. The precursor and the process may never have been tried, and volatility wasn't calculated. * marks an adsorbed species, (g) a gas and (s) a solid. Formulas show which atoms are joined, and no multiple bonds.", "caveat": "In rev-vdW-DF2's tests of this slab with Cl, CO and an adatom, a finer k-mesh than the energies' moved an energy of adsorption by up to 0.02 eV (1.0%), a wider cell (where the site was the same) by 0.008 eV (0.4%), and more held layers by 0.09 eV (4.8%), where the percentages are of those energies' mean size.", "series": ["Thermal ALD on Ru(10-11) with H2O, in which the metal's precursor changes", "Thermal ALD on Ru(10-11) from Ru(PhEt)(chd), in which the co-reactant changes", "Thermal ALD from Ru(PhEt)(chd) and H2O, in which the film or its face changes"], "conditions": "Ru(PhEt)(chd) at 10 Pa for 2 s, then H2O at 100 Pa for 10 s, each followed by 5 s in vacuum.", "method": {"slab": "The slab was cut from the crystal at rev-vdW-DF2's lattice (a = 2.711, c = 4.276 Å), and is 6.5 Å thick, with its lowest 50% of atoms held. In rev-vdW-DF2 its surface energy is 10% above that of the lowest face that was tried, (0001).", "dft": "Plane-wave PAW DFT in our DFT code. Each adsorbed fragment and each step was calculated alone on a slab about 11 to 14 Å wide. Learned potentials proposed poses and paths, and rev-vdW-DF2 gave the structures and the adsorbates' harmonic vibrations. r²SCAN+rVV10, optB88-vdW and RPBE are single points on those. optB88-vdW is close kin to rev-vdW-DF2, so their agreement shows little. RPBE has no dispersion, and can leave a molecule unbound on those structures, which acts as a false barrier to its landing, so its kinetics means little for bulky precursors.", "network": "The steps were listed by rule: the loss of each ligand, the scissions of small fragments, chosen transfers of H and of ligands, and the ways to volatile products. A step outside that list may be faster. A metal complex or silane that any of our cycles doses is taken only in the pose in which it lands, even where a step makes it on the face. Some have a form that is lower by 0.2 to about 2 eV, so such a step can be far too slow. A larger ligand breaks down only by the one or two routes that a rough search with the learned potential PET-MAD found easiest, and takes H in one order. That choice matters: for one Ru precursor, adding other cycles' carbon fragments cut the growth 7 to 600 times, and the precursor's own deposition thousands of times.", "rates": "Harmonic transition-state theory, on the adsorbates' own modes less a saddle's lowest, with those under 50 cm⁻¹ raised to that, and ideal gases with their full entropy. There's no tunnelling, and equivalent paths count once. Diffusion and a molecule's landing in its adsorbed state are assumed to have no barrier. An atom joins or leaves a solid, with no barrier, as a bare adatom. On a flat face a lone one usually lies well above the solid, so the last ligand may leave more easily at a real step or island. A metal atom can also do so with one of the face's O, as at a kink, and in a further run with one halogen. Either can give etching, which may or may not be real. Where DFT's layers of a compound film's own elements, or of Al or Zn, gather into islands, atoms also pass straight between those and the solids, which can speed etching as well as growth, though a step's values are a lone adatom's. Other atoms first have to leave theirs.", "simulation": "Our own mean-field rate equations, with 15 sites a nm² and nothing fitted to measurements, ran from the clean face for up to 100 cycles. Residues can go on building up for thousands, so even a growth that isn't marked as still changing may later fall, or stop. By-products never return, one with a metal, Si or B but no C or H leaves no faster than its vapour pressure in that functional allows (where it isn't also a reactant, and the calculated solids and 100 Pa of O2 can make it up; RPBE's is often many powers of ten above the others', and can give false etching), and the face keeps its structure. In a cycle, residues stay on top and block the face, and a solid that their chemical potentials favour is only noted. The precursor was also run by itself, on the steps that all its cycles on this face share, and once more with its metal's carbides, nitrides, oxides and phosphides free to grow and one atomic layer of the film within reach. Any carbon of its own can also become graphite, with no barrier, in a third such run, and in no other. In those three its own O, and its N except on a nitride, are crowded as its other fragments are. No other solid has a surface of its own, so the model can miss the growth of an oxide that ends a real window. The cycles ended sooner only where they repeated exactly, or were very slow to integrate. Any others are marked as still changing if their deposit varied by over 5% plus 0.005 atoms a nm² in the last 30, unless they swing. A swing's mean can depend on the time steps. Bare foreign adatoms that are under 1e-20 a site name no solid, unless the face also holds islands of them, or bare carbon chains.", "crowding": "A fragment's binding weakens as in DFT's layers of it, or of one with the same two or more atoms other than H, and steeply beyond the densest, which a small cell can make too sharp for a large ligand. Any other, and NH3, is raised by the layer's spreading pressure times its van der Waals footprint, and if it's volatile by at most its binding. Any attraction in DFT's layers is left out, unless single atoms gather into islands. A gas with a calculated vapour pressure counts as volatile above 1e-4 Pa, a sharp switch that can itself start or stop the growth. Only this cycle's own layers lend their curves, so another cycle on this face may crowd the same fragment differently. A molecule that may lie on top of the layer takes almost no room, so one that evaporates slowly can pile up past a layer. A metal complex's saddle is raised as its reactants are, and any other by the mean of its two sides. There are no hydrogen bonds between unlike species, so NH3 and H2O are hindered too much. In 5678 of our rev-vdW-DF2 calculations of a fragment or a saddle in a layer of another, made after this rule was chosen, the mean rise was 0.52 eV, and 0.80 eV by this rule, whose mean error was 0.50 eV (77% of the rises' mean size). 40% of those layers were of O, CO, Cl or F, and 75% on pure metals. A full layer can jam, since a step's products need their whole size in it, which can give a false lack of growth. Growth can be very sensitive to those sizes: making one residue 7% smaller cut one cycle's a hundredfold, and giving fragments that differ only in H their own sizes, in place of one, moved some onsets by over 200 K, in several functionals alike. The model also assumes that H crowds only H, that bare metal atoms crowd only each other, that a co-reactant's own O, N, halogen, Si, B, Al or Zn species crowd only each other (but for O beside a halide or oxide precursor), and that all the rest crowd each other. In DFT's layers those groups do crowd each other. The assumption stands in for a real layer's defects and for reactions on top of it, so the groups' amounts can add up to more than a real face holds. One further run has a single group. Where a layer was calculated in two cells, and its lone fragment binds more strongly in the wider one than in the narrower, that gain is left out, as is any smaller repulsion."}, "checks_against_measurements": ["This model missed our pass mark against published processes (70% of each outcome right, and temperatures within 50 K, better than guessing their median and 75% in order). So did an earlier version, whose cases guided its changes. It ran at its own doses, on flat faces, and is fitted to no case, but wasn't built blind to any. Growth counted, self-limited or not, at any temperature that the paper tried, unless one foreign solid stayed favoured. The figures are rev-vdW-DF2's. Its new cases are too few for a pass. Of 6 processes that grew the metal, it grew it in 3, but all of those are just old cases with one more dose. In 6 that grew an oxide or a nitride, it grew no metal, but nothing else either. For 7 precursors, its temperatures of decomposition were a mean 219 K from the published ones (42% of the absolute temperature; +162 K with its sign), or 120 K (23%; +40 K) if their carbon can become graphite, against 85 K for guessing their median. Many of the published ones are only upper bounds, and one is disputed. On the old cases, which are no test of the changes, it grew the metal in 19 of the 24 that did (RPBE in 4, and rev-vdW-DF2 in 2 if every adsorbate crowds every other), and wrongly in 3 of the 11 that didn't. It was off by 78 K (16%; +58 K) in 18 lowest reported temperatures of growth, against 47 K for guessing, and by 267 K (50%; +255 K) in 8 of decomposition, or 126 K (24%; +37 K) with graphite, against 86 K. Temperatures outside 50 to 650 °C count as those ends, and without graphite 9 of the 15 precursors didn't decompose below 650 °C. Most of the processes that grew the metal burn the ligands of Ru, Rh or Ir, and none confirms the model's growth from a chloride, or of a silicide or an aluminide.", "The model also missed our pass mark on published processes for Co, Cu, Ni, Pt, W and four nitrides, with no silicide or aluminide among them. They were listed beforehand, but the model was then changed after runs on closely related cycles, and a few weren't calculated. In rev-vdW-DF2 it grew the metal in 13 of 15 that did (7 if every adsorbate crowds every other, and 4 in RPBE), though two of those were only a Cu precursor's own decomposition. The count stayed at 13 until more of nitrogen's steps were added, which made it 14, but that came after these results had been seen, so the gain is no test. It grew the metal in just 2 of 12 more that had been set aside as poorer tests. It grew a conducting nitride in 2 of 10 that did, and only from 450 °C. Of 28 that gave an oxide, another nitride or nothing, it wrongly grew the conductor in 11 (4 with that crowding), and nothing in 14. With O₂ or O₃ as the only co-reactant, all 12 processes of Co, Cu, Ni and W really gave oxides, but it gave the metal in 7. It was off by a mean 122 K (23% of the absolute temperature; +89 K with its sign) in 11 lowest reported temperatures of growth, most of all on the nitrides, against 79 K for guessing their median. In 11 temperatures of decomposition, many only bounds and none on Cu or Ni, it was off by 264 K (51%; +264 K), or 135 K (26%; +84 K) with graphite, against 66 K. Those figures count as 650 °C the 2 that didn't grow below that, and the 7 that didn't decompose (1 with graphite).", "Against the tabulated enthalpies of 26 whole reactions of 12 precursors (halides, carbonyls and RuO₄), for each molecule of precursor, the mean absolute error was 1.57 eV (47% of the mean size) in rev-vdW-DF2, 1.59 (47%) in r²SCAN+rVV10, 1.94 (57%) in optB88-vdW and 1.76 (52%) in RPBE. Every one was too far uphill in every method, so the methods' spread doesn't show this error. VASP repeated three of them in all but RPBE, and was a further 0.05 to 0.36 eV uphill (2% to 13% of the error). In rev-vdW-DF2, 93 differences between them of over 0.3 eV (5.1 on average) were 15% off, and 95% had the right sign. So rev-vdW-DF2 missed our pass mark (0.5 eV and 15%). For 3 that burn two precursors' ligands, the mean absolute error was 5.53 eV (8.9% of the mean size) in rev-vdW-DF2, 4.46 (7.1%) in r²SCAN+rVV10, 5.67 (9.1%) in optB88-vdW and 4.88 (7.8%) in RPBE. So rev-vdW-DF2 missed our pass mark (the same).", "Against 15 barriers of small molecules on Ru, Rh, Ir and NiAl, derived from measurements (three are those of functionals that match molecular beams, one of them RPBE), the mean absolute error was 0.41 eV (46% of the mean size) in rev-vdW-DF2, 0.50 (55%) in r²SCAN+rVV10, 0.35 (39%) in optB88-vdW and 0.16 (18%) in RPBE. On average rev-vdW-DF2 put the 7 from the gas 0.56 eV (77%) too low, the 5 splittings on the surface 0.29 eV (31%) too low and the 3 recombinations 0.28 eV (22%) too high. In rev-vdW-DF2, 29 differences between them of over 0.2 eV (0.87 on average) were 58% off, and 86% had the right sign. So rev-vdW-DF2 missed our pass mark (0.2 eV and 25%, with differences under 50% off and 85% right in sign). RPBE met it. Trends between faces are barely tested. No measured case had a halogen, a precursor or a large ligand, or was on Mo or a silicide.", "Against 9 binding energies of H, O and small molecules on Ru, Rh and Ir, derived from measurements, the mean absolute error was 0.33 eV (29% of the mean size) in rev-vdW-DF2, 0.49 (43%) in r²SCAN+rVV10, 0.33 (29%) in optB88-vdW and 0.29 (25%) in RPBE. In rev-vdW-DF2, all of them were too strong. RPBE's error is mostly that of NH₃ and two alkanes, which it binds too weakly or not at all. In rev-vdW-DF2, 7 differences between them of over 0.2 eV (0.61 on average) were 25% off, and 100% had the right sign. So rev-vdW-DF2 missed our pass mark (0.2 eV and 25%, with differences under 50% off and 85% right in sign). Trends between faces are barely tested. No measured case had a halogen, a precursor or a large ligand, or was on Mo or a compound."], "this_network": {"fragments": 92, "steps": {"with a saddle": 118, "with no saddle on their lowest proposed path": 2, "with an estimated top": 3}, "layers": 12}, "how_steps_are_given": "All are for the bare face, and count from reactants that lie apart, so crowding changes them. A rate is the constant times each reactant's coverage, and a landing's is for one site at its dose's pressure. The bonds and the prefactor are rev-vdW-DF2's, and the prefactor goes with the electronic barrier at 300 °C. The lists of fastest steps rank only scissions, chosen transfers and desorption, and not additions or most other reverse steps, which may be faster.", "cycle": {"simulation": "rev-vdW-DF2's at 375 °C", "outcome": "self-limited growth", "its last cycle's balance for each Ru atom, to two figures, without traces but with side reactions, which an endless supply of gas can make huge": "Ru(PhEt)(chd)(g) + 15 H2O(g) → Ru(s) + 0.25 cyclo[C(CHCH2)CHCHCHCHCH](g) + 0.57 C6H6(g) + 6.5 CO2(g) + 2 CO(g) + 21 H2(g)", "doubt": "On a real face they may stay, or react in another way.", "route": "One closed route along that cycle's net flows, for one unit of Ru. Others run beside it, so its net reaction needn't be the balance.", "net": {"reaction": "Ru(PhEt)(chd)(g) + 28 H2O(g) → Ru(s) + 14 CO2(g) + 37 H2(g)", "electronic energy, and free energy at 200, 300 and 400 °C with each gas at 1 bar, in eV": {"rev-vdW-DF2": [12.92, -4.93, -7.28, -9.74], "r²SCAN+rVV10": [15.88, -1.97, -4.32, -6.78], "optB88-vdW": [11.4, -6.45, -8.8, -11.26], "RPBE": [11.4, -6.45, -8.8, -11.26]}, "agreement": "The functionals agree on the sign at 300 °C, where they differ by up to 4.48 eV, or 61% of its mean size.", "by_other_methods": {"about": "Enthalpy at 298 K, partly from measurement. The gases and the solid's free atoms are in each method, in Gaussians, with rev-vdW-DF2's vibrations. The atoms condense by their elements' measured enthalpies of sublimation (CRC Handbook, 2000), and a compound forms from its elements in rev-vdW-DF2. It has no spin–orbit coupling, whose lowering of a heavy atom would put deposition further downhill. No rate or simulation uses it. Against the tabulated enthalpies of 12 reductions of gaseous halides and oxides by H₂, the mean absolute error was 0.46 eV (20% of the mean size) in ωB97M-V, 0.55 (23%) in ωB97M(2) and 0.35 (15%) in CCSD(T). So ωB97M-V missed our pass mark (0.5 eV and 15%). On the 26 reactions by which the slabs' methods were checked, the mean absolute error was 0.72 eV (21% of the mean size) in ωB97M-V, 0.85 (25%) in ωB97M(2) and 0.32 (9.4%) in CCSD(T). On the 3 that burn ligands, the mean absolute error was 1.68 eV (2.7% of the mean size) in ωB97M-V, 1.68 (2.7%) in ωB97M(2) and 0.32 (2.1%) in CCSD(T) (on the 1 that gave a value). No scored case had Rh or Ir.", "enthalpy_at_25_°C_eV": {"CCSD(T)": 11.97, "ωB97M-V": 11.47, "ωB97M(2)": 11.32}}}, "doses": [{"dose": "Ru(PhEt)(chd)", "sum": "Ru(PhEt)(chd)(g) + 4 O* → Ru(s) + CCHC(C)CHCCHC* + CCHCHC* + 2 CO2(g) + 13/2 H2(g)", "steps": [{"step": "Ru(PhEt)(chd)(g) → Ru(PhEt)(chd)*", "rev-vdW-DF2": [-2.16, 0.0, 3.7, 3.6, 3.6], "r²SCAN+rVV10": [-2.58, 0.0, 3.7, 3.6, 3.6], "optB88-vdW": [-2.11, 0.0, 3.7, 3.6, 3.6], "RPBE": [-0.05, 0.0, -1.2, -1.2, -1.2]}, {"step": "Ru(PhEt)(chd)* → Ru(cyclo[CH2CHCHCHCHCH])(PhEt)* + H*", "note": "Its top is the highest of several saddles.", "rev-vdW-DF2": [-3.46, 0.0, 13.0, 13.1, 13.1], "r²SCAN+rVV10": [-3.8, 0.0, 13.0, 13.1, 13.1], "optB88-vdW": [-3.26, 0.0, 13.0, 13.1, 13.1], "RPBE": [-2.16, 10.9, 11.3, 11.5], "bonds_at_the_saddle": "C–H 1.53 Å", "log10_prefactor": 13.1}, {"step": "Ru(cyclo[CH2CHCHCHCHCH])(PhEt)* → Ru(PhEt)* + cyclo[CH2CHCHCHCHCH]*", "rev-vdW-DF2": [-0.15, 0.26, 10.6, 11.0, 11.3], "r²SCAN+rVV10": [-0.13, 0.25, 10.6, 11.0, 11.3], "optB88-vdW": [-0.28, 0.29, 10.2, 10.7, 11.1], "RPBE": [-0.69, 0.37, 9.4, 10.0, 10.5], "bonds_at_the_saddle": "Ru–C 2.39 Å", "log10_prefactor": 13.3}, {"step": "Ru(PhEt)* → Ru(cyclo[C(CHCH3)CHCHCHCHCH])* + H*", "rev-vdW-DF2": [-0.84, 0.55, 8.3, 9.1, 9.7], "r²SCAN+rVV10": [-1.0, 0.56, 8.3, 9.0, 9.6], "optB88-vdW": [-0.62, 0.64, 7.4, 8.3, 9.0], "RPBE": [-0.03, 0.82, 5.5, 6.8, 7.7], "bonds_at_the_saddle": "C–H 1.55 Å", "log10_prefactor": 13.9}, {"step": "Ru(cyclo[C(CHCH3)CHCHCHCHCH])* → Ru* + cyclo[C(CHCH3)CHCHCHCHCH]*", "rev-vdW-DF2": [-0.2, 0.9, 2.9, 4.3], "r²SCAN+rVV10": [-0.17, 1.2, -0.1, 2.1, 3.7], "optB88-vdW": [-0.23, 1.08, 1.1, 3.1, 4.5], "RPBE": [-0.14, 1.24, -0.6, 1.7, 3.3], "bonds_at_the_saddle": "Ru–C 3.32 Å", "log10_prefactor": 12.6}, {"step": "cyclo[C(CHCH3)CHCHCHCHCH]* → cyclo[C(CHCH2)CHCHCHCHCH]* + H*", "rev-vdW-DF2": [-0.55, 0.36, 10.5, 10.9, 11.2], "r²SCAN+rVV10": [-0.67, 0.34, 10.7, 11.0, 11.3], "optB88-vdW": [0.51, 8.9, 9.6, 10.1], "RPBE": [-0.34, 0.54, 8.6, 9.4, 9.9], "bonds_at_the_saddle": "C–H 1.44 Å", "log10_prefactor": 14.1}, {"step": "cyclo[C(CHCH2)CHCHCHCHCH]* → cyclo[C(CHCH)CHCHCHCHCH]* + H*", "rev-vdW-DF2": [-0.22, 9.8, 10.4, 10.8], "r²SCAN+rVV10": [-0.27, 0.43, 9.7, 10.3, 10.7], "optB88-vdW": [-0.16, 0.46, 9.3, 10.0, 10.5], "RPBE": [-0.16, 0.47, 9.3, 10.0, 10.4], "bonds_at_the_saddle": "C–H 1.63 Å", "log10_prefactor": 14.1}, {"step": "cyclo[C(CHCH)CHCHCHCHCH]* → cyclo[C(CHC)CHCHCHCHCH]* + H*", "rev-vdW-DF2": [-0.43, 0.38, 10.2, 10.7, 11.1], "r²SCAN+rVV10": [-0.52, 0.37, 10.3, 10.8, 11.2], "optB88-vdW": [-0.27, 0.48, 9.1, 9.8, 10.3], "RPBE": [-0.34, 0.47, 9.2, 9.9, 10.4], "bonds_at_the_saddle": "C–H 1.57 Å", "log10_prefactor": 14.0}, {"step": "cyclo[C(CHC)CHCHCHCHCH]* → cyclo[C(CHC)CHCCHCHCH]* + H*", "rev-vdW-DF2": [0.23, 0.83, 6.1, 7.4, 8.2], "r²SCAN+rVV10": [0.18, 0.85, 5.9, 7.2, 8.1], "optB88-vdW": [0.36, 0.96, 4.8, 6.3, 7.3], "RPBE": [0.39, 1.01, 4.3, 5.8, 6.9], "bonds_at_the_saddle": "C–H 1.64 Å", "log10_prefactor": 14.7}, {"step": "cyclo[C(CHC)CHCCHCHCH]* → cyclo[C(CHC)CCCHCHCH]* + H*", "rev-vdW-DF2": [-0.19, 0.62, 7.6, 8.6, 9.3], "r²SCAN+rVV10": [-0.26, 0.63, 7.5, 8.5, 9.3], "optB88-vdW": [-0.15, 0.65, 7.3, 8.4, 9.1], "RPBE": [-0.17, 0.65, 7.3, 8.4, 9.1], "bonds_at_the_saddle": "C–H 1.53 Å", "log10_prefactor": 14.1}, {"step": "cyclo[C(CHC)CCCHCHCH]* → CCHCHCHC(C)CHC*", "rev-vdW-DF2": [-0.38, 1.23, 0.9, 3.1, 4.7], "r²SCAN+rVV10": [-0.47, 1.34, -0.3, 2.2, 3.9], "optB88-vdW": [-0.25, 1.09, 2.3, 4.3, 5.7], "RPBE": [-0.36, 0.73, 6.2, 7.5, 8.5], "bonds_at_the_saddle": "C–C 2.37 Å", "log10_prefactor": 13.9}, {"step": "CCHCHCHC(C)CHC* → CCHC(C)CHCCHC* + H*", "rev-vdW-DF2": [-0.43, 0.83, 5.9, 7.2, 8.1], "r²SCAN+rVV10": [-0.49, 0.88, 5.4, 6.8, 7.8], "optB88-vdW": [-0.35, 0.95, 4.6, 6.1, 7.2], "RPBE": [-0.38, 0.92, 4.9, 6.4, 7.5], "bonds_at_the_saddle": "C–H 1.53 Å", "log10_prefactor": 14.5}, {"step": "cyclo[CH2CHCHCHCHCH]* → C6H6* + H*", "rev-vdW-DF2": [-0.8, 0.26, 10.2, 10.6, 10.9], "r²SCAN+rVV10": [-0.92, 0.22, 10.6, 10.9, 11.1], "optB88-vdW": [-0.66, 0.37, 9.1, 9.7, 10.1], "RPBE": [-0.6, 8.5, 9.2, 9.6], "bonds_at_the_saddle": "C–H 1.16 Å", "log10_prefactor": 12.9}, {"step": "C6H6* → cyclo[CCHCHCHCHCH]* + H*", "rev-vdW-DF2": [-0.06, 0.57, 8.3, 9.2, 9.8], "r²SCAN+rVV10": [-0.11, 0.6, 8.0, 8.9, 9.6], "optB88-vdW": [-0.01, 0.61, 7.9, 8.8, 9.5], "RPBE": [-0.03, 0.61, 8.0, 8.9, 9.5], "bonds_at_the_saddle": "C–H 1.63 Å", "log10_prefactor": 14.2}, {"step": "cyclo[CCHCHCHCHCH]* → cyclo[CCCHCHCHCH]* + H*", "rev-vdW-DF2": [-0.23, 0.48, 9.3, 10.0, 10.5], "r²SCAN+rVV10": [-0.28, 0.5, 9.0, 9.8, 10.3], "optB88-vdW": [-0.19, 0.51, 9.0, 9.8, 10.3], "RPBE": [-0.21, 0.5, 9.1, 9.8, 10.4], "bonds_at_the_saddle": "C–H 1.63 Å", "log10_prefactor": 14.2}, {"step": "cyclo[CCCHCHCHCH]* → CCHCHCHCHC*", "rev-vdW-DF2": [-0.62, 1.28, 0.5, 2.8, 4.4], "r²SCAN+rVV10": [-0.77, 1.32, 0.1, 2.5, 4.1], "optB88-vdW": [-0.43, 1.34, -0.1, 2.3, 4.0], "RPBE": [-0.54, 1.31, 0.2, 2.6, 4.2], "bonds_at_the_saddle": "C–C 1.86 Å", "log10_prefactor": 14.1}, {"step": "CCHCHCHCHC* → CCHCHCCHC* + H*", "rev-vdW-DF2": [-0.48, 0.25, 11.5, 11.8, 12.0], "r²SCAN+rVV10": [-0.53, 0.26, 11.4, 11.7, 12.0], "optB88-vdW": [-0.44, 0.28, 11.1, 11.5, 11.8], "RPBE": [-0.46, 0.27, 11.3, 11.7, 11.9], "bonds_at_the_saddle": "C–H 1.56 Å", "log10_prefactor": 14.0}, {"step": "CCHCHCCHC* → CHCCHCHC* + C*", "rev-vdW-DF2": [-0.06, 1.31, -0.1, 2.3, 4.0], "r²SCAN+rVV10": [-0.14, 1.35, -0.5, 2.0, 3.7], "optB88-vdW": [0.0, 1.32, -0.2, 2.2, 3.9], "RPBE": [-0.02, 1.3, 0.0, 2.4, 4.1], "bonds_at_the_saddle": "C–C 1.96 Å", "log10_prefactor": 13.9}, {"step": "CHCCHCHC* → CCHCHC* + CH*", "rev-vdW-DF2": [-1.01, 0.57, 7.2, 8.2, 9.0], "r²SCAN+rVV10": [-1.15, 0.56, 7.3, 8.3, 9.0], "optB88-vdW": [-0.9, 0.65, 6.3, 7.5, 8.3], "RPBE": [-0.92, 0.62, 6.7, 7.8, 8.5], "bonds_at_the_saddle": "C–C 1.89 Å", "log10_prefactor": 13.2}, {"step": "Ru* → Ru(s)", "reaction_energy_eV": {"rev-vdW-DF2": -0.82, "r²SCAN+rVV10": -0.86, "optB88-vdW": -0.75, "RPBE": -0.7}}, {"step": "CH* + C* → CHC*", "rev-vdW-DF2": [1.05, 1.58, -3.8, -0.8, 1.3], "r²SCAN+rVV10": [1.2, 1.72, -5.2, -2.0, 0.2], "optB88-vdW": [0.97, 1.55, -3.5, -0.6, 1.4], "RPBE": [0.96, 1.52, -3.1, -0.3, 1.7], "bonds_at_the_saddle": "C–C 1.92 Å", "log10_prefactor": 13.1}, {"step": "CHC* → C2* + H*", "rev-vdW-DF2": [0.4, 1.44, -0.4, 2.0, 3.7], "r²SCAN+rVV10": [0.31, 1.44, -0.4, 2.0, 3.7], "optB88-vdW": [0.47, 1.51, -1.2, 1.3, 3.1], "RPBE": [0.49, 1.49, -1.0, 1.5, 3.3], "bonds_at_the_saddle": "C–H 1.46 Å", "log10_prefactor": 14.6}, {"step": "C2* + O* → CCO*", "rev-vdW-DF2": [0.18, 1.66, -4.6, -1.5, 0.6], "r²SCAN+rVV10": [0.36, 1.82, -6.3, -2.9, -0.6], "optB88-vdW": [0.07, 1.6, -3.9, -1.0, 1.1], "RPBE": [-0.18, 1.67, -4.7, -1.6, 0.6], "bonds_at_the_saddle": "C–O 1.85 Å", "log10_prefactor": 13.1}, {"step": "CCO* → CO* + C*", "rev-vdW-DF2": [-0.98, 0.49, 8.1, 8.9, 9.5], "r²SCAN+rVV10": [-1.14, 0.44, 8.6, 9.3, 9.8], "optB88-vdW": [-0.84, 0.61, 6.8, 7.8, 8.6], "RPBE": [-0.78, 0.59, 7.0, 8.0, 8.7], "bonds_at_the_saddle": "C–C 1.67 Å", "log10_prefactor": 13.2}, {"step": "C* + O* → CO*", "rev-vdW-DF2": [0.78, 2.29, -10.9, -6.7, -3.7], "r²SCAN+rVV10": [0.95, 2.45, -12.6, -8.1, -4.9], "optB88-vdW": [0.69, 2.28, -10.8, -6.6, -3.6], "RPBE": [0.52, 2.25, -10.5, -6.4, -3.4], "bonds_at_the_saddle": "C–O 1.76 Å", "log10_prefactor": 13.4}, {"step": "CO* + O* → CO2*", "times": "2", "rev-vdW-DF2": [1.28, 1.52, -3.3, -0.5, 1.5], "r²SCAN+rVV10": [1.24, 1.58, -4.0, -1.0, 1.0], "optB88-vdW": [1.27, 1.46, -2.7, 0.1, 2.0], "RPBE": [1.4, 1.51, -3.2, -0.4, 1.6], "bonds_at_the_saddle": "C–O 1.68 Å", "log10_prefactor": 12.9}, {"step": "CO2* → CO2(g)", "times": "2", "rev-vdW-DF2": [0.86, 0.86, 7.4, 9.0, 10.1], "r²SCAN+rVV10": [1.14, 1.14, 4.4, 6.5, 8.0], "optB88-vdW": [0.79, 0.79, 8.1, 9.6, 10.6], "RPBE": [-0.15, 0.0, 13.0, 13.1, 13.1], "log10_prefactor": 16.5}, {"step": "2 H* → H2*, with no saddle by assumption", "times": "13/2", "note": "Many starts of H2* fell apart as they relaxed on the learned potential PET-MAD, so the simulation lets it split and rejoin with no saddle, beside any path that has one. DFT didn't test that.", "reaction_energy_eV": {"rev-vdW-DF2": 0.81, "r²SCAN+rVV10": 0.92, "optB88-vdW": 0.74, "RPBE": 0.74}}, {"step": "H2* → H2(g)", "times": "13/2", "rev-vdW-DF2": [0.53, 0.53, 9.0, 9.9, 10.5], "r²SCAN+rVV10": [0.68, 0.68, 7.4, 8.6, 9.4], "optB88-vdW": [0.47, 0.47, 9.6, 10.4, 10.9], "RPBE": [0.32, 0.32, 11.3, 11.8, 12.1], "log10_prefactor": 14.6}]}, {"dose": "H2O", "sum": "CCHC(C)CHCCHC* + CCHCHC* + 28 H2O(g) → 12 CO2(g) + 61/2 H2(g) + 4 O*", "steps": [{"step": "CCHC(C)CHCCHC* → CCHC(C)CHC* + CHC*", "rev-vdW-DF2": [-0.15, 0.94, 4.0, 5.7, 6.9], "r²SCAN+rVV10": [-0.25, 0.93, 4.1, 5.7, 6.9], "optB88-vdW": [-0.07, 1.0, 3.3, 5.1, 6.4], "RPBE": [-0.14, 1.03, 3.0, 4.9, 6.2], "bonds_at_the_saddle": "C–C 1.93 Å", "log10_prefactor": 13.9}, {"step": "CCHC(C)CHC* → CCHCCHC* + C*", "rev-vdW-DF2": [-0.12, 1.67, -3.4, -0.4, 1.7], "r²SCAN+rVV10": [-0.23, 1.77, -4.5, -1.3, 1.0], "optB88-vdW": [-0.04, 1.67, -3.4, -0.4, 1.7], "RPBE": [-0.1, 1.66, -3.3, -0.3, 1.8], "bonds_at_the_saddle": "C–C 2.19 Å", "log10_prefactor": 14.3}, {"step": "CCHCCHC* → CHCCHC* + C*", "rev-vdW-DF2": [-0.76, 0.48, 8.2, 9.0, 9.7], "r²SCAN+rVV10": [-0.91, 8.9, 9.6, 10.1], "optB88-vdW": [-0.72, 0.55, 7.4, 8.4, 9.1], "RPBE": [-0.72, 0.55, 7.4, 8.4, 9.2], "bonds_at_the_saddle": "C–C 1.89 Å", "log10_prefactor": 13.3}, {"step": "CCHCHC* → 2 CHC*", "rev-vdW-DF2": [0.2, 1.47, -1.1, 1.5, 3.4], "r²SCAN+rVV10": [0.11, 1.52, -1.6, 1.1, 3.0], "optB88-vdW": [0.28, 1.5, -1.4, 1.2, 3.1], "RPBE": [0.21, 1.53, -1.7, 1.0, 2.9], "bonds_at_the_saddle": "C–C 2.02 Å", "log10_prefactor": 14.5}, {"step": "CHCCHC* → 2 CHC*", "rev-vdW-DF2": [-0.27, 0.92, 4.5, 6.1, 7.3], "r²SCAN+rVV10": [-0.38, 0.92, 4.5, 6.1, 7.3], "optB88-vdW": [-0.16, 0.94, 4.3, 6.0, 7.1], "RPBE": [-0.22, 1.0, 3.7, 5.4, 6.7], "bonds_at_the_saddle": "C–C 2.36 Å", "log10_prefactor": 14.2}, {"step": "H2O(g) → H2O*", "times": "28", "rev-vdW-DF2": [-0.65, 0.0, 5.3, 5.2, 5.2], "r²SCAN+rVV10": [-0.78, 0.0, 5.3, 5.2, 5.2], "optB88-vdW": [-0.66, 0.0, 5.3, 5.2, 5.2], "RPBE": [-0.26, 0.0, 5.3, 5.2, 5.1]}, {"step": "CHC* → CH* + C*", "times": "5", "rev-vdW-DF2": [-1.05, 0.52, 7.7, 8.6, 9.2], "r²SCAN+rVV10": [-1.2, 0.52, 7.7, 8.6, 9.2], "optB88-vdW": [-0.97, 0.58, 7.0, 8.1, 8.8], "RPBE": [-0.96, 0.55, 7.3, 8.3, 9.0], "bonds_at_the_saddle": "C–C 1.92 Å", "log10_prefactor": 13.2}, {"step": "CH* → C* + H*", "times": "5", "rev-vdW-DF2": [-0.12, 0.9, 5.1, 6.6, 7.6], "r²SCAN+rVV10": [-0.23, 0.88, 5.3, 6.8, 7.8], "optB88-vdW": [-0.03, 1.01, 4.0, 5.7, 6.8], "RPBE": [-0.03, 0.97, 4.4, 6.0, 7.1], "bonds_at_the_saddle": "C–H 1.47 Å", "log10_prefactor": 14.5}, {"step": "2 H* → H2*, with no saddle by assumption", "times": "61/2", "values": "as above"}, {"step": "H2* → H2(g)", "times": "61/2", "values": "as above"}, {"step": "CO2* → CO2(g)", "times": "12", "values": "as above"}, {"step": "H2O* + O* → 2 OH*", "times": "28", "rev-vdW-DF2": [-0.23, 0.38, 8.0, 8.6, 9.0], "r²SCAN+rVV10": [-0.36, 0.35, 8.3, 8.8, 9.2], "optB88-vdW": [-0.21, 0.35, 8.3, 8.8, 9.2], "RPBE": [0.07, 0.53, 6.4, 7.3, 7.9], "bonds_at_the_saddle": "O–H 1.05 Å, H–O 1.48 Å", "log10_prefactor": 11.9}, {"step": "OH* → H* + O*", "times": "56", "rev-vdW-DF2": [-0.59, 0.73, 6.9, 7.9, 8.7], "r²SCAN+rVV10": [-0.61, 0.83, 5.9, 7.1, 8.0], "optB88-vdW": [-0.55, 0.77, 6.4, 7.6, 8.4], "RPBE": [-0.6, 0.74, 6.8, 7.8, 8.6], "bonds_at_the_saddle": "O–H 1.35 Å", "log10_prefactor": 14.4}, {"step": "C* + O* → CO*", "times": "12", "values": "as above"}, {"step": "CO* + O* → CO2*", "times": "12", "values": "as above"}]}]}, "competing_reactions": {"fastest_steps_of_each_reactant_and_ligand": {"Ru(PhEt)(chd)*": [{"step": "Ru(PhEt)(chd)* → Ru(cyclo[CH2CHCHCHCHCH])(PhEt)* + H*", "values": "as above"}, {"step": "Ru(PhEt)(chd)* → Ru(cyclo[C(CHCH3)CHCHCHCHCH])(chd)* + H*", "rev-vdW-DF2": [-3.48, 0.44, 10.0, 10.6, 11.0], "r²SCAN+rVV10": [-3.83, 0.34, 11.1, 11.5, 11.7], "optB88-vdW": [-3.29, 0.6, 8.4, 9.2, 9.8], "RPBE": [-2.03, 0.86, 5.6, 6.9, 7.9], "bonds_at_the_saddle": "C–H 1.45 Å", "log10_prefactor": 14.5}, {"step": "Ru(PhEt)(chd)* → Ru(chd)* + PhEt*", "note": "Its top isn't a converged saddle, but is held where a learned potential's was.", "rev-vdW-DF2": [-3.18, 0.84, 5.0, 6.4, 7.4], "r²SCAN+rVV10": [-3.48, 0.85, 4.9, 6.3, 7.3], "optB88-vdW": [-3.05, 0.8, 5.4, 6.8, 7.7], "RPBE": [-2.04, 1.13, 1.9, 3.8, 5.2], "log10_prefactor": 13.8}, {"step": "Ru(PhEt)(chd)* → Ru(PhEt)(chd)(g)", "rev-vdW-DF2": [2.16, 2.16, -4.6, -0.6, 2.1], "r²SCAN+rVV10": [2.58, 2.58, -9.0, -4.3, -1.0], "optB88-vdW": [2.11, 2.11, -4.0, -0.2, 2.5], "RPBE": [0.05, 0.05, 13.0, 13.1, 13.1], "log10_prefactor": 18.4}], "H2O*": [{"step": "H2O* → H2O(g)", "rev-vdW-DF2": [0.65, 0.65, 8.6, 9.6, 10.3], "r²SCAN+rVV10": [0.78, 0.78, 7.3, 8.5, 9.4], "optB88-vdW": [0.66, 0.66, 8.5, 9.6, 10.2], "RPBE": [0.26, 0.26, 12.8, 13.1, 13.1], "log10_prefactor": 15.4}, {"step": "H2O* + O* → 2 OH*", "values": "as above"}, {"step": "H2O* → OH* + H*", "rev-vdW-DF2": [-0.82, 0.63, 7.2, 8.0, 8.6], "r²SCAN+rVV10": [-0.97, 0.66, 6.9, 7.8, 8.4], "optB88-vdW": [-0.76, 0.68, 6.7, 7.6, 8.3], "RPBE": [-0.52, 0.87, 4.7, 5.9, 6.8], "bonds_at_the_saddle": "O–H 1.27 Å", "log10_prefactor": 13.6}], "PhEt*": [{"step": "PhEt* → cyclo[C(CHCH3)CHCHCHCHCH]* + H*", "rev-vdW-DF2": [-0.63, 0.11, 12.7, 12.8, 12.8], "r²SCAN+rVV10": [-0.69, 0.09, 12.9, 13.0, 13.0], "optB88-vdW": [-0.63, 0.17, 12.0, 12.2, 12.4], "RPBE": [-0.51, 0.22, 11.6, 11.8, 12.0], "bonds_at_the_saddle": "C–H 1.44 Å", "log10_prefactor": 13.7}, {"step": "PhEt* → PhEt(g)", "rev-vdW-DF2": [2.81, 2.81, -11.5, -6.2, -2.5], "r²SCAN+rVV10": [3.26, 3.26, -16.3, -10.2, -5.9], "optB88-vdW": [2.56, 2.56, -8.8, -4.0, -0.6], "RPBE": [0.59, 0.59, 12.1, 13.1, 13.1], "log10_prefactor": 18.5}], "chd*": [{"step": "chd* → cyclo[CH2CHCHCHCHCH]* + H*", "rev-vdW-DF2": [-0.67, 0.0, 13.0, 13.1, 13.1], "r²SCAN+rVV10": [-0.71, 0.03, 13.0, 13.1, 13.1], "optB88-vdW": [-0.68, 0.0, 13.0, 13.1, 13.1], "RPBE": [-0.65, 0.0, 13.0, 13.1, 13.1], "bonds_at_the_saddle": "C–H 1.39 Å", "log10_prefactor": 13.1}, {"step": "chd* → chd(g)", "rev-vdW-DF2": [2.73, 2.73, -10.9, -5.7, -2.2], "r²SCAN+rVV10": [3.18, 3.18, -15.7, -9.7, -5.5], "optB88-vdW": [2.5, 2.5, -8.4, -3.7, -0.4], "RPBE": [0.89, 0.89, 8.7, 10.4, 11.6], "log10_prefactor": 18.3}]}, "the_precursor_alone": {"gases_given_off_less_taken_up_per_nm2": {"H2(g)": 9.4, "Ru(PhEt)(chd)(g)": -1.8, "C6H6(g)": 0.75, "cyclo[C(CHCH2)CHCHCHCHCH](g)": 0.19}, "left_on_each_nm2": {"CCHCHC*": 1.4, "CCHC(C)CHCCHC*": 1.2, "CCHC(C)CHC*": 0.6}, "one_of_its_routes": "Ru(PhEt)(chd)(g) → Ru(s) + C6H6(g) + CCHC(C)CHCCHC* + 9/2 H2(g)", "steps": [{"step": "Ru(PhEt)(chd)(g) → Ru(PhEt)(chd)*", "values": "as above"}, {"step": "Ru(PhEt)(chd)* → Ru(cyclo[CH2CHCHCHCHCH])(PhEt)* + H*", "values": "as above"}, {"step": "Ru(cyclo[CH2CHCHCHCHCH])(PhEt)* → Ru(PhEt)* + cyclo[CH2CHCHCHCHCH]*", "values": "as above"}, {"step": "Ru(PhEt)* → Ru(cyclo[C(CHCH3)CHCHCHCHCH])* + H*", "values": "as above"}, {"step": "Ru(cyclo[C(CHCH3)CHCHCHCHCH])* → Ru* + cyclo[C(CHCH3)CHCHCHCHCH]*", "values": "as above"}, {"step": "cyclo[C(CHCH3)CHCHCHCHCH]* → cyclo[C(CHCH2)CHCHCHCHCH]* + H*", "values": "as above"}, {"step": "cyclo[C(CHCH2)CHCHCHCHCH]* → cyclo[C(CHCH)CHCHCHCHCH]* + H*", "values": "as above"}, {"step": "cyclo[C(CHCH)CHCHCHCHCH]* → cyclo[C(CHC)CHCHCHCHCH]* + H*", "values": "as above"}, {"step": "cyclo[C(CHC)CHCHCHCHCH]* → cyclo[C(CHC)CHCCHCHCH]* + H*", "values": "as above"}, {"step": "cyclo[C(CHC)CHCCHCHCH]* → cyclo[C(CHC)CCCHCHCH]* + H*", "values": "as above"}, {"step": "cyclo[C(CHC)CCCHCHCH]* → CCHCHCHC(C)CHC*", "values": "as above"}, {"step": "CCHCHCHC(C)CHC* → CCHC(C)CHCCHC* + H*", "values": "as above"}, {"step": "cyclo[CH2CHCHCHCHCH]* → C6H6* + H*", "values": "as above"}, {"step": "C6H6* → C6H6(g)", "rev-vdW-DF2": [2.67, 2.67, -11.5, -6.5, -3.0], "r²SCAN+rVV10": [3.08, 3.08, -15.8, -10.0, -6.0], "optB88-vdW": [2.39, 2.39, -8.5, -4.0, -0.9], "RPBE": [0.83, 0.83, 8.2, 9.7, 10.8], "log10_prefactor": 17.0}, {"step": "2 H* → H2*, with no saddle by assumption", "times": "9/2", "values": "as above"}, {"step": "H2* → H2(g)", "times": "9/2", "values": "as above"}, {"step": "Ru* → Ru(s)", "values": "as above"}]}, "by_thermodynamics": {"about": "Each reactant's most favourable overall reaction by itself or with the film, whatever its rate, among the calculated solids and this network's gases, by rev-vdW-DF2's free energy at 300 °C.", "Ru(PhEt)(chd)": {"reaction": "Ru(PhEt)(chd)(g) → Ru(s) + 19/2 C(s) + 9/2 CH4(g)", "electronic energy, and free energy at 200, 300 and 400 °C with each gas at 1 bar, in eV": {"rev-vdW-DF2": [-5.49, -7.85, -8.28, -8.7], "r²SCAN+rVV10": [-5.65, -8.01, -8.45, -8.86], "optB88-vdW": [-5.65, -8.01, -8.45, -8.86], "RPBE": [-4.7, -7.06, -7.49, -7.91]}, "agreement": "The functionals agree on the sign at 300 °C, where they differ by up to 0.96 eV, or 12% of its mean size."}, "H2O": "none"}, "decomposition_in_the_gas": {"method": "Single points in Gaussian bases in our DFT code, on PBE0-D3(BJ) structures, for the single steps that a search with the learned potential OrbMol-v2 found likeliest. Saddles have transition-state theory's rates, and bonds that break without one a ceiling, from rejoining at every collision. The rates are for 10 Pa of the vapour in 100 Pa of N2, and are forward ones alone, so less is lost where the products rejoin. Surfaces, chains and routes of several steps aren't counted, and can be far faster. Against 5 measured rates of silanes' and aluminium alkyls' eliminations at high pressure, the rates were off by a mean factor of 18.1 in ωB97M-V, 19.8 in PBE0-D3(BJ) and 86.0 in r²SCAN-D4. As free-energy barriers, in ωB97M-V, 8 differences between them of over 0.2 eV (0.68 on average) were 29% off, and 100% had the right sign. So ωB97M-V missed our pass mark (tenfold, with differences under 50% off and 85% right in sign). No transition metal's rate was checked, nor the slowing at low pressure. These rates aren't in the simulation.", "Ru(PhEt)(chd)": {"fastest_at_400_°C": "Ru(PhEt)(chd) → Ru(chd) + PhEt", "doubts": ["A cyclic diene can pass its hydrogens to the metal and on to another ligand, or lose them as H2, in several steps, which the total lacks.", "Some of these results are doubtful; see the notes after them."], "log10 of a ceiling on the calculated channels' forward rate per second at 200, 300 and 400 °C": {"ωB97M-V": [-13.6, -7.7, -3.6], "PBE0-D3(BJ)": [-13.3, -7.5, -3.4], "r²SCAN-D4": [-14.1, -8.2, -4.0], "ωB97M(2)": [-19.7, -12.7, -7.9], "CCSD(T)": [-17.2, -10.7, -6.1]}, "notes_on_the_results": {"doubts": ["ωB97M-V's energy of Ru(PhEt)(chd) → Ru(chd) + PhEt is 33 kJ/mol below CCSD(T)'s 346 (both electronic), so the main value is unsure.", "The energy of Ru(PhEt)(chd) → Ru(chd) + PhEt by ωB97M(2) lies 50 kJ/mol outside the other functionals' 311 to 319 (all electronic). Either side may be wrong."]}}, "H2O": {"fastest_at_400_°C": "H2O → OH + H", "log10 of a ceiling on the calculated channels' forward rate per second at 200, 300 and 400 °C": {"ωB97M-V": [-45.4, -36.0, -29.4], "PBE0-D3(BJ)": [-44.1, -35.0, -28.5], "r²SCAN-D4": [-44.1, -34.9, -28.5], "ωB97M(2)": [-45.7, -36.3, -29.6], "CCSD(T)": [-45.7, -36.3, -29.6]}}}}, "simulated_growth": {"about": "Simulated every 25 °C. Growth is the metal's atoms a nm² in the last cycle, and counts from 0.15. It's unlimited, as in chemical vapour deposition, if it's over 30 or if a dose of the precursor by itself still deposits over a quarter as much after 200 to 1,900 s of it, on the shared steps, which lack any traps or routes that this cycle's add. That deposit may then still be changing, by tenfold or more. What one reactant deposits otherwise is named at about that share, and etching is a net loss of the metal. Such rates assume an endless supply of gas. Self-limited growth needn't be saturated, since the cycle may clear the residues that stop a reactant by itself. A window is where growth is self-limited, the metal's share of the deposit is within 9 at.% of the film's, the precursor doesn't go on depositing with its residues, and no foreign solid is named. One is named only if it's favoured at the end of every dose (in unlimited growth, of the precursor's), among the elements and the incomplete set of compounds, nearly all binary, that were calculated. The face also has to hold over one atom a nm² of each of its foreign elements, even if only in whole ligands, so a solid may be favoured within a window too. Of several, the one that gains most for each of its atoms is named, though another may be more stable. Wherever growth passed those tests as self-limited, up to five cycles were also run with the precursor's dose 100 times as long, and likewise with that of any co-reactant with Al or Zn. The precursor's part of a deposit is its metal, and that co-reactant's is all the rest. Unless that part was then under 4.5 atoms a nm², or under 7.5 times the usual growth, whole runs followed with the dose 10 and 100 times as long, and one that swings gives its mean. A rise from one length to the next is steep if each usual dose's length adds over 0.15 atoms a nm², and over a quarter of the usual growth. Growth doesn't count as self-limited where that part passes 45 atoms a nm² (80 for the precursor on a metal, with a co-reactant of Si or B, or with one of Al or Zn where the precursor alone deposits under 0.15) with or after a steep rise, even if it then levels off. Where the hundredfold dose gave under 45, but over 13.5 and over 22.5 times the usual growth, a dose 1,000 times as long was run too, which counts only if its own rise is steep. All those runs start from the clean face, which a longer dose can poison sooner, so a rise can be missed. All four functionals put every checked deposition from a halide, a carbonyl or RuO4 too far uphill, by about half of its enthalpy's mean size, so a lack of growth, or etching, may be false even where they agree.", "doubt": "The precursor's carbon has no sink in the model's main runs, so any that stays shuts the face, and limits the growth by assumption. A lack of deposition by the precursor alone, or a window's upper end, is therefore no sign that it's stable. Only bare C atoms and chains become graphite, so any other fragments can jam the face, and delay that by over 100 K. Whether rev-vdW-DF2 has a window rests on which adsorbates are assumed to crowd each other.", "rev-vdW-DF2": {"outcomes": {"50 to 300 °C": "no growth of Ru, with solid C favoured", "325 °C": "self-limited growth, with solid C favoured", "350 to 650 °C": "self-limited growth"}, "°C": [100, 150, 200, 250, 300], "Ru in a cycle": [0, 0, 0, 0.014], "Ru from the precursor alone, with no sink for its carbon": [0, 0, 0, 0, 0, 0.019], "Ru from the precursor alone, if its residues can form solids, and its carbon graphite, with no barrier": [0, 0, 0.0091], "atoms a nm² in a cycle with longer doses of Ru(PhEt)(chd)": {"325 °C": {"times as long": [1, 10, 100], "Ru": [0.46]}, "375 °C": {"times as long": [1, 10, 100], "Ru": [9.4, 21]}}, "still_changing_in_the_last_cycle": "300 °C", "C left in broken ligands by its first dose": [17], "at_300_°C_where_the_cycles_give_no_growth": {"most_limiting_step": "cyclo[C(CHCH2)CHCHCHCHCH]* → cyclo[C(CHCH2)CHCHCHCHCH](g), in the dose and purge of Ru(PhEt)(chd). Its barrier on the bare face is 4.04 eV. Made ten times faster both ways, it raises the growth a few cycles later from 0.071 to 0.28, the most of 23 tried that pile up no residue. Over the last 20 of 200 more cycles the mean growth is 0.15 with that haste, and 0.036 without."}}, "r²SCAN+rVV10": {"outcomes": {"50 °C": "no growth of Ru, with solid RuO2 favoured", "75 to 275 °C": "no growth of Ru, with solid C favoured", "300 to 350 °C": "no growth of Ru, with solid RuO2 favoured", "375 to 650 °C": "self-limited growth"}, "°C": [100, 150, 200, 250, 300], "Ru in a cycle": [0.0088, 0, 0, 0, 0], "Ru from the precursor alone, with no sink for its carbon": [0.0054, 0, 0, 0, 0, 0, 0], "Ru from the precursor alone, if its residues can form solids, and its carbon graphite, with no barrier": [0.0054, 0, 0, 0, 0.013, 0.024], "at_350_°C_where_the_cycles_give_no_growth": {"left_on_each_nm2": {"CCHC(C)CHC*": 3.3}, "most_limiting_step": "cyclo[C(CHCH2)CHCHCHCHCH]* → cyclo[C(CHCH2)CHCHCHCHCH](g), in the dose and purge of Ru(PhEt)(chd). Its barrier on the bare face is 4.58 eV. Made ten times faster both ways, it raises the growth a few cycles later from 0.032 to 0.12, the most of 29 tried that pile up no residue. Over the last 20 of 200 more cycles the mean growth is 0.12 with that haste, and 0.029 without."}}, "optB88-vdW": {"outcomes": {"50 to 250 °C": "no growth of Ru, with solid C favoured", "275 to 325 °C": "self-limited growth, with solid C favoured", "350 °C": "self-limited growth", "375 °C": "growth; the deposit rises steeply with a longer dose of Ru(PhEt)(chd), to several layers", "400 to 650 °C": "self-limited growth"}, "°C": [100, 150, 200, 250, 300], "Ru in a cycle": [0, 0, 0], "Ru from the precursor alone, with no sink for its carbon": [0.012, 0, 0, 0, 0, 0, 0.022], "Ru from the precursor alone, if its residues can form solids, and its carbon graphite, with no barrier": [0.012, 0, 0], "atoms a nm² in a cycle with longer doses of Ru(PhEt)(chd)": {"275 °C, where a longer dose's amounts are still changing": {"times as long": [1, 10, 100], "Ru": [0.47, 1.2]}, "300 °C, where a longer dose's amounts are still changing": {"times as long": [1, 10, 100], "Ru": [0.94, 3.2]}, "325 °C": {"times as long": [1, 10, 100], "Ru": [2.1, 14]}, "350 °C": {"times as long": [1, 10, 100], "Ru": [8.7, 35]}, "375 °C": {"times as long": [1, 10, 100], "Ru": [2.7, 12, 76]}, "400 °C": {"times as long": [1, 10, 100], "Ru": [14, 31]}}, "still_changing_in_the_last_cycle": "275 to 300 °C", "C left in broken ligands by its first dose": [18], "at_250_°C_where_the_cycles_give_no_growth": {"most_limiting_step": "cyclo[C(CHCH2)CHCHCHCHCH]* → cyclo[C(CHCH2)CHCHCHCHCH](g), in the dose and purge of Ru(PhEt)(chd). Its barrier on the bare face is 3.76 eV. Made ten times faster both ways, it raises the growth a few cycles later from 0.06 to 0.28, the most of 13 tried that pile up no residue. Over the last 20 of 200 more cycles the mean growth is 0.24 with that haste, and 0.049 without."}}, "RPBE": {"outcomes": {"50 to 650 °C": "no growth of Ru"}, "°C": [100, 150, 200, 250, 300], "Ru in a cycle": [0, 0, 0, 0.0066, 0.0095], "Ru from the precursor alone, with no sink for its carbon": [0, 0.0083, 0, 0.0066, 0.0095, 0.014, 0.018], "Ru from the precursor alone, if its residues can form solids, and its carbon graphite, with no barrier": [0, 0.0083, 0, 0.0066, 0.0095, 0.014, 0.018], "at_400_°C_where_the_cycles_give_no_growth": {"most_limiting_step": "Ru(PhEt)(chd)* → Ru(cyclo[CH2CHCHCHCHCH])(PhEt)* + H*, in the dose and purge of Ru(PhEt)(chd). Its barrier on the bare face is 0.42 eV. Made ten times faster both ways, it raises the growth a few cycles later from 0.041 to 0.17, the most of 25 tried that pile up no residue. Over the last 20 of 200 more cycles the mean growth is 0.17 with that haste, and 0.041 without."}}, "rev-vdW-DF2, if every adsorbate crowds every other": {"50 to 350 °C": "no growth of Ru, with solid C favoured", "375 to 600 °C": "self-limited growth, with solid C favoured", "625 to 650 °C": "no growth of Ru"}}, "one_simulated_cycle": {"about": "Only the largest amounts are given.", "doses": [{"dose": "Ru(PhEt)(chd)", "gases_given_off_less_taken_up": {"H2(g)": 12, "CO(g)": 5.0, "CO2(g)": 0.85, "cyclo[C(CHCH2)CHCHCHCHCH](g)": 0.65}, "left_after_its_purge": {"O*": 2.7, "CCHC(C)CHC*": 1.4, "CCHCHC*": 0.98, "CCHC(C)CHCCHC*": 0.43, "C*": 0.21}}, {"dose": "H2O", "gases_given_off_less_taken_up": {"H2(g)": 44, "H2O(g)": -41, "CO(g)": 0.26}}]}, "simulated_window_up_to_400_°C": {"r²SCAN+rVV10": "375 to 400 °C", "RPBE": "none", "rev-vdW-DF2, if every adsorbate crowds every other": "none", "what the precursor's own deposition leaves of each window if its carbon can also become graphite with no barrier": {"r²SCAN+rVV10": "375 to 400 °C"}, "caveat": "Within rev-vdW-DF2's window, a long dose of the precursor by itself favours solid C. It might go on decomposing on that solid, which the model can't show, so a real window may end far lower.", "solids_within_a_cycle": "The model keeps such atoms on top, for another dose to remove, so a real film may be less pure, or that solid.", "self-limited growth, without the window's other conditions": {"r²SCAN+rVV10": "375 to 400 °C", "RPBE": "none"}}}